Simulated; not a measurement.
{"formula": "ZrTi5N6", "space_group": "C2/m", "property": "Bader charges", "method": {"name": "r²SCAN, with Bader's analysis of the density", "program": "our DFT code", "known_error": "In our tests on over 100 crystals, our DFT code's and VASP's mean charges of an element differed by 0.01 e in the median, and by about 0.3 e at most, in perchlorates, where our DFT code's match a calculation with all the electrons."}, "notes": ["A Bader charge is not an oxidation state: in a salt it's usually smaller, and in an alloy it also counts how the atoms share the space.", "Our own script averages the atoms' charges, and gives any maximum of the density on a bond between two like atoms of a non-metal or metalloid to those atoms.", "Electrons between the atoms, as in an electride, count as an atom's unless the density has a maximum there."], "values": {"mean_charges_e": {"Zr": 2.06, "Ti": 1.82, "N": -1.86}, "mean_basin_volumes_Å3": {"Zr": 10.4, "Ti": 7.9, "N": 11.6}}, "structure": {"cell": {"a": 5.267, "b": 9.135, "c": 5.263, "beta": 109.42}, "sites": [["Zr", "2a", 0, 0, 0], ["Ti", "2d", 0, 0.5, 0.5], ["Ti", "4g", 0, 0.3324, 0], ["Ti", "4h", 0, 0.1703, 0.5], ["N", "4i", 0.2573, 0, 0.7444], ["N", "8j", 0.2436, 0.3292, 0.7438]], "relaxed_in": "r²SCAN", "starting_structure": "a calculated one from the Alexandria database"}, "ground_state": {"method": "r²SCAN", "program": "our DFT code", "energy_above_hull_meV_per_atom": 39, "magnetic_order": "none"}, "run_times": {"this_property": ["Our DFT code, r²SCAN single point with Bader charges (12 atoms, 768 k-points): 12 s on 16 vCPUs (AMD EPYC)."]}}